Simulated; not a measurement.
{"formula": "Ir4Si5", "space_group": "P2_1/m", "property": "phonon-limited electrical resistivity", "method": {"name": "Harmonic phonons and their coupling to the electrons by linear response in r²SCAN, without spin–orbit coupling, and then the Boltzmann equation, whose result our own script scales to the converged plasma energy", "program": "dft", "known_error": "In our tests it gave 0.35 to 1.6 times the measured resistivities of 37 compounds, and typically 0.85 times."}, "notes": ["The mesh of phonons stands for a supercell 12 Å wide. The electrons' smearing of 0.4 eV, with which the phonons were calculated, can hide a weak charge-density wave. For the sums over the Fermi surface, the phonons and their coupling were interpolated onto a much denser mesh.", "The resistivity that is given without an axis is the inverse of the conductivity's mean over directions, the mean free path is a mean too, and the plasma energy a root mean square.", "Spin–orbit coupling is left out, which may matter with Ir.", "In our tests on 20 superconductors, λ in r²SCAN was typically 1.5 times the value inferred from experiment."], "caution": "The crystal's structure or ground state is in some doubt; see the notes after the results.", "structure": {"cell": {"a": 5.912, "b": 3.622, "c": 12.376, "beta": 100.14}, "sites": [["Ir", "2e", 0.1043, 0.25, 0.2733], ["Ir", "2e", 0.2177, 0.25, 0.0489], ["Ir", "2e", 0.2948, 0.25, 0.7306], ["Ir", "2e", 0.2995, 0.25, 0.5009], ["Si", "2e", 0.0296, 0.25, 0.8583], ["Si", "2e", 0.4677, 0.25, 0.2246], ["Si", "2e", 0.4944, 0.25, 0.922], ["Si", "2e", 0.6438, 0.25, 0.6371], ["Si", "2e", 0.8917, 0.25, 0.4256]], "relaxed_in": "r²SCAN", "starting_structure": "a calculated one from the Materials Project"}, "values": {"resistivity_300K_microohm_cm": 31, "principal_resistivity_300K_microohm_cm": [14, 59, 96], "directions_of_principal_resistivity": ["along b", "at 12° to a", "at 2° to c"], "resistivity_rise_300K_percent_per_K": 0.37, "resistivity_77K_microohm_cm": 5.5, "resistivity_of_8nm_wire_along_best_of_three_axes_300K_microohm_cm": 20, "current_weighted_mean_free_path_300K_nm": 9.1, "drude_lifetime_300K_fs": 13, "electronic_thermal_conductivity_by_wiedemann_franz_300K_W_per_m_K": 24, "plasma_energy_eV": 3.5, "principal_plasma_energy_eV": [2.1, 2.7, 5.0], "directions_of_principal_plasma_energy": ["at 1° to c", "at 11° to a", "along b"], "root_mean_square_fermi_speed_1e6_m_per_s": 0.71, "states_of_both_spins_at_fermi_level_per_eV_per_atom": 0.14, "electron_phonon_coupling_lambda": 0.31, "transport_electron_phonon_coupling": 0.36, "phonon_energy_below_which_half_of_the_transport_coupling_lies_meV": 11, "phonon_energy_below_which_half_of_the_resistivity_at_77K_lies_meV": 10}, "ground_state": {"method": "r²SCAN", "program": "dft", "energy_above_hull_meV_per_atom": 0, "magnetic_order": "none"}, "notes_on_the_results": {"notes": ["In μΩ cm, the resistivity is 1207 times the transport coupling, λ_tr, over the square of the plasma energy in eV, times 0.95 for how fully 300 K excites the phonons, and times 0.94 for the rest: the current favours the states that scatter least, and the bands change within kT of the Fermi level. The rise with temperature and the value at 77 K are by Ziman's formula, which at 77 K lay 10 to 80% above the full Boltzmann equation in our tests.", "The wire is a square one along b, the best of three directions at right angles, whose walls scatter every electron diffusely. Wires in other directions may differ: in our two tests on cubic metals, they gave up to 7% more in NiAl, and about twice as much in ReO₃.", "The mean free path isn't scaled to the converged plasma energy, and its convergence with the mesh for the Fermi surface wasn't checked. With an eighth of the points on the mesh for the Fermi surface, the resistivity comes out within 1%, and the wire's differs by 1%. The full mesh's density of states is within 3% of the converged one. The phonons' own mesh wasn't refined. At q = (0, 0, 0.5), q = (0, 0.5, 0), q = (0, 0.5, 0.5), q = (0.5, 0, 0), q = (0.5, 0, −0.5) and q = (0.5, 0.5, −0.5) in the reciprocal axes of the cell that is given, where a distortion would double the primitive cell, the phonons are merely interpolated, so an instability there could be missed.", "The remaining notes are on the crystal's structure and ground state.", "Learned potentials relaxed some other structures of this formula and put them higher, and DFT didn't calculate them, so one may still be lower."]}, "run_times": {"this_property": ["r²SCAN single point, 2 runs (18 atoms): 9 s (40 k-points) and 80 s (336 k-points) on 4 vCPUs.", "r²SCAN relaxation (18 atoms, 144 k-points, 2 steps): 13 s on 16 vCPUs (AMD EPYC).", "r²SCAN DFPT electron–phonon coupling with its ground state, Boltzmann resistivity and Eliashberg equations (18 atoms, 162 k-points, 6-point q-mesh, 3,072-point fine k- and q-mesh): 2.2 h on 60 vCPUs (Intel Xeon).", "Together these used 130 vCPU-hours."]}}